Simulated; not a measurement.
{"formula": "SrGe2B2O8", "space_group": "Pnma", "property": "electronic permittivity and Born charges", "method": {"name": "HSE06 perturbation theory, with the ions held, on the structure from r²SCAN", "program": "dft", "known_error": "In our tests of HSE06 on 19 crystals without moments, the electronic permittivity was typically 2% from the measured one, and at worst 35% too low."}, "notes": ["The indices and the reflectance, at normal incidence, hold well below the gap and above the vibrations, and the polarisability is by Clausius and Mossotti's relation. A single permittivity is a mean over directions, and the single index and the reflectance follow from the mean electronic permittivity. The principal indices are listed lowest first, and the birefringence is their spread.", "Tensors have x along a and y in the plane of a and b, and a Born tensor is that of the atom at its site's listed position, with a row for each direction of the field. An element's sites are numbered in the structure's order.", "The structure's stability wasn't tested in HSE06.", "The remaining notes are on the crystal's structure and ground state.", "The gap in r²SCAN is typically 20 to 30% too narrow, by our tests."], "structure": {"cell": {"a": 8.271, "b": 8.116, "c": 9.175}, "sites": [["Sr", "4c", 0.1117, 0.25, 0.0702], ["Ge", "8d", 0.052, 0.0528, 0.6898], ["B", "8d", 0.2408, 0.0859, 0.4183], ["O", "4c", 0.3075, 0.25, 0.4357], ["O", "4c", 0.4697, 0.25, 0.8288], ["O", "8d", 0.108, 0.0862, 0.3145], ["O", "8d", 0.1246, 0.0267, 0.8674], ["O", "8d", 0.1951, 0.0038, 0.558]], "relaxed_in": "r²SCAN", "starting_structure": "a measured one from the Crystallography Open Database"}, "values": {"electronic_permittivity": 2.81, "refractive_index": 1.68, "principal_refractive_indices": [1.666, 1.68, 1.682], "birefringence": 0.016, "reflectance_below_the_gap": 0.064, "electronic_polarisability_Å3_per_formula_unit": 13.8, "electronic_permittivity_tensor": [[2.78, 0, 0], [0, 2.83, 0], [0, 0, 2.82]], "born_charges_e": [{"site": "Sr", "mean": 2.57, "tensor": [[2.46, 0, -0.26], [0, 2.71, 0], [-0.11, 0, 2.55]]}, {"site": "Ge", "mean": 3.28, "tensor": [[3.15, 0.24, 0.18], [-0.14, 3.3, -0.18], [-0.04, -0.01, 3.4]]}, {"site": "B", "mean": 2.6, "tensor": [[2.65, -0.06, 0.11], [0.19, 2.58, 0.27], [-0.32, -0.11, 2.57]]}, {"site": "O1", "mean": -1.86, "tensor": [[-1.69, 0, -0.12], [0, -2.8, 0], [0.02, 0, -1.09]]}, {"site": "O2", "mean": -1.74, "tensor": [[-1.18, 0, 0.03], [0, -2.89, 0], [-0.01, 0, -1.14]]}, {"site": "O3", "mean": -1.75, "tensor": [[-2.16, -0.38, -0.57], [-0.46, -1.4, 0.01], [-0.4, 0.09, -1.7]]}, {"site": "O4", "mean": -1.82, "tensor": [[-1.84, 0.47, -0.5], [0.42, -1.61, 0.27], [-0.57, 0.26, -2.02]]}, {"site": "O5", "mean": -1.8, "tensor": [[-1.59, 0.09, 0.46], [0.12, -1.39, 0.16], [0.6, 0.32, -2.41]]}]}, "ground_state": {"method": "r²SCAN", "program": "dft", "energy_above_hull_meV_per_atom": 6, "magnetic_order": "none"}, "run_times": {"this_property": ["HSE06 single point (52 atoms, 4 k-points): 22 s on 16 vCPUs (AMD EPYC).", "HSE06 DFPT permittivity and Born charges with their ground state (52 atoms, 4 k-points, further k-points of its own for the field's response): 2.3 min on 16 vCPUs (AMD EPYC).", "Together these used 43 vCPU-minutes."]}}